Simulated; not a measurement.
{"formula": "CsBaTaS4", "space_group": "P2_1/m", "property": "band gap", "method": {"name": "HSE06, without phonons or spin–orbit coupling, but for the values that name the coupling", "program": "dft", "known_error": "In our tests on 150 semiconductors to which it gave 1 to 4 eV, HSE06 missed the measured gap by 0.3 eV on average, and was up to about 1 eV too narrow in ionic ones."}, "notes": ["HSE06's band edges were sought on its k-mesh, at points where the ground state's bands lie at or near their edges, and where its own levels pointed to a narrower gap. So a place that symmetry doesn't fix is usually taken from those bands, and is only rough.", "The change that spin–orbit coupling makes to the gap is from HSE06 made self-consistent with it.", "Coordinates of k are in the reciprocal axes of the conventional cell."], "caution": "The crystal's structure or ground state is in some doubt; see the notes after the results.", "structure": {"cell": {"a": 7.05, "b": 7.027, "c": 9.636, "beta": 108.9}, "sites": [["Cs", "2e", 0.1905, 0.25, 0.4234], ["Ba", "2e", 0.2734, 0.25, 0.96], ["Ta", "2e", 0.6919, 0.25, 0.8037], ["S", "2e", 0.8705, 0.25, 0.0473], ["S", "2e", 0.9006, 0.25, 0.6675], ["S", "4f", 0.5144, 0.006, 0.2421]], "relaxed_in": "r²SCAN+rVV10", "starting_structure": "a calculated one from the Alexandria database"}, "values": {"band_gap_eV": 3.62, "gap_type": "indirect", "valence_top_at": "near k = (0.38, 0, 0.31)", "conduction_bottom_at": "Γ", "least_direct_gap_eV": 3.67, "least_direct_gap_at": "near k = (0.2, 0, 0)", "band_gap_with_spin_orbit_eV": 3.61, "least_direct_gap_with_spin_orbit_eV": 3.67}, "ground_state": {"method": "r²SCAN+rVV10", "program": "dft", "energy_above_hull_meV_per_atom": 22, "band_gap_eV": 2.98, "band_gap_with_spin_orbit_eV": 2.98, "magnetic_order": "none"}, "notes_on_the_results": {"notes": ["The remaining notes are on the crystal's structure and ground state.", "The crystal lies 22 meV per atom above another structure of this formula, one built by analogy with a form of RbBaTaS₄, in space group Pnma."]}, "run_times": {"this_property": ["HSE06 single point with band energies, 2 runs (14 atoms): 8 s (12 k-points, bands at 2 k-points) and 22 s (24 k-points, bands at 6 k-points) on 16 vCPUs (Intel Xeon).", "HSE06+SOC single point with band energies (14 atoms, 12 k-points, bands at 2 k-points): 63 s on 16 vCPUs (Intel Xeon).", "Together these used 25 vCPU-minutes."]}}